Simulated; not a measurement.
{"formula": "ScP3O9", "space_group": "Cc", "property": "elastic stiffness", "method": {"name": "r²SCAN, from the stresses under strains of about 1% with the atoms relaxed, at 0 K", "program": "dft", "known_error": "In our tests of r²SCAN on semiconductors and insulators without moments, the bulk modulus was typically 6% from the measured one (167 crystals), and the shear modulus 4%, mostly too high (57)."}, "notes": ["The constants are the independent ones, in Voigt's notation, with x along a and y in the plane of a and b.", "The first three moduli are a polycrystal's, as Hill's means of Reuss's and Voigt's bounds, and they give the sound speeds and the Debye temperature. The hydrostatic bulk modulus is a single crystal's, in the limit of zero pressure. The minimum conductivity is Cahill's estimate of what vibrations alone would carry in the same solid fully disordered, at high temperature, and isn't the crystal's.", "An elastically stable crystal can still have unstable vibrations.", "The remaining notes are on the crystal's structure and ground state.", "The gap in r²SCAN is typically 20 to 30% too narrow, by our tests."], "caution": "The crystal's structure or ground state is in some doubt; see the notes after the results.", "values": {"bulk_modulus_GPa": 47.1, "shear_modulus_GPa": 39.5, "young_modulus_GPa": 92.6, "poisson_ratio": 0.17, "elastically_stable": true, "elastic_constants_GPa": {"C11": 117, "C12": 27.9, "C13": 13.7, "C22": 101, "C23": 30.7, "C33": 76.2, "C44": 39.7, "C55": 38.3, "C66": 52.2, "C15": -16.5, "C25": -4.4, "C35": -3.5, "C46": 4.4}, "density_g_per_cm3": 2.7, "hydrostatic_bulk_modulus_GPa": 45.5, "bulk_modulus_bounds_GPa": [45.5, 48.7], "shear_modulus_bounds_GPa": [38.1, 40.8], "universal_anisotropy_index": 0.42, "bulk_over_shear_modulus": 1.19, "young_moduli_along_x_y_z_GPa": [102, 84.5, 66.6], "linear_compressibilities_along_x_y_z_per_TPa": [6.79, 5.15, 10.0], "longitudinal_sound_speed_km_per_s": 6.08, "transverse_sound_speed_km_per_s": 3.82, "mean_sound_speed_km_per_s": 4.21, "debye_temperature_K": 528, "minimum_lattice_thermal_conductivity_W_per_m_K": 1.4}, "measured": ["Measured on Sc(PO3)3 (I-43d): density 2.53 g/cm³ (calculated from X-ray cell).", "Measured on Sc(PO3)3 (I-43d): density 2.48 g/cm³."], "structure": {"cell": {"a": 13.619, "b": 6.569, "c": 9.718, "beta": 127.13}, "sites": [["Sc", "4a", 0, 0.2358, 0], ["P", "4a", 0.1439, 0.1044, 0.829], ["P", "4a", 0.2417, 0.4329, 0.7285], ["P", "4a", 0.3543, 0.0851, 0.6691], ["O", "4a", 0.0397, 0.1228, 0.8393], ["O", "4a", 0.1285, 0.0444, 0.2018], ["O", "4a", 0.1536, 0.4182, 0.0952], ["O", "4a", 0.1709, 0.323, 0.7908], ["O", "4a", 0.2599, 0.2615, 0.6295], ["O", "4a", 0.2692, 0.067, 0.0145], ["O", "4a", 0.3621, 0.4905, 0.3824], ["O", "4a", 0.3974, 0.0217, 0.3318], ["O", "4a", 0.4488, 0.1678, 0.653]], "relaxed_in": "r²SCAN", "starting_structure": "a calculated one from the Materials Cloud three-dimensional crystals database, as copied in the data set Massive Atomic Diversity"}, "ground_state": {"method": "r²SCAN", "program": "dft", "energy_above_hull_meV_per_atom": 8, "magnetic_order": "none"}, "notes_on_the_results": {"notes": ["The remaining notes are on the crystal's structure and ground state.", "The crystal lies 8 meV per atom above another structure of this formula, one from the Materials Project in space group I-43d."]}, "run_times": {"this_property": ["r²SCAN relaxation in a fixed cell for the elastic constants, 9 runs (26 atoms, 60 k-points): from 28 s (6 steps) to 58 s (7 steps) on 16 vCPUs, summing to 6.3 min."]}}